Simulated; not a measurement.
{"formula": "HgPbP14", "space_group": "Pnma", "property": "point defect", "of": {"defect": "Si on P's site", "site": ["P", "4c", 0.0887, 0.25, 0.3936]}, "method": {"name": "HSE06 supercell at one k-point, with the atoms held where r²SCAN left them after a search in PBEsol, and corrected for its size", "program": "VASP 6.6.1, with our DFT code for the band gap and the permittivities, and pydefect 0.10.1 for the correction"}, "notes": ["Charges from +1 to −1 were calculated, in a supercell of 64 atoms whose images lie 9.9 Å apart. There, at one mean-value k-point, away from Γ, VASP relaxed ten defect structures with PBEsol, and then, with r²SCAN, the best at each charge that the defect held. A relaxation stops, often at its first step in the second functional, once it is predicted to gain under 4 meV more in the first or 8 meV in the second, and that gain is counted. One that runs out of steps may have up to 50 meV left. The size correction (after Kumagai and Oba) uses a static permittivity of 11.0 to 18.9 by axis. Of three sites it is on the one that is lowest at a charge of −1, by 0.07 and 0.15 eV in PBEsol. Its other charges were started only there, and on another site its levels may differ. Of the nine sites that P has, only three were calculated.", "Only the nearest neighbours are listed, so longer bonds may be left out."], "caution": "Some of these results are doubtful; see the notes after them.", "values": {"host_band_gap_eV": 2.04, "stable_charges": [1, 0, -1], "transition_levels": [{"charges": "+1/0", "above_valence_band_eV": 0.54, "below_conduction_band_eV": 1.51}, {"charges": "0/-1", "above_valence_band_eV": 0.77, "below_conduction_band_eV": 1.27}]}, "structure": {"cell": {"a": 13.229, "b": 9.874, "c": 11.041}, "sites": [["Hg", "4c", 0.1851, 0.25, -0.0004], ["Pb", "4c", 0.3256, 0.25, 0.5917], ["P", "4c", 0.0279, 0.25, 0.8395], ["P", "4c", 0.0887, 0.25, 0.3936], ["P", "4c", 0.3276, 0.25, 0.8464], ["P", "4c", 0.4502, 0.25, 0.2233], ["P", "8d", 0.0249, 0.5766, 0.8472], ["P", "8d", 0.0799, 0.5784, 0.4107], ["P", "8d", 0.0598, 0.0831, 0.7128], ["P", "8d", 0.1387, 0.0484, 0.1357], ["P", "8d", 0.1788, 0.0771, 0.326]], "relaxed_in": "r²SCAN", "starting_structure": "a measured one from the Crystallography Open Database"}, "ground_state": {"method": "r²SCAN", "program": "our DFT code", "energy_above_hull_meV_per_atom": 0, "magnetic_order": "none"}, "notes_on_the_results": {"notes": ["VASP then ran HSE06 on three of the defect's structures and on the perfect cell, with the atoms held. Those are the states that were stable in r²SCAN or might become so, and the hybrid hasn't tested any other charge. The valence-band top is the perfect cell's highest level, moved by r²SCAN's step from its k-point to the true top, and the gap of 2.0 eV is HSE06's by our DFT code. These values leave out spin–orbit coupling, which narrows the ground state's gap by 0.03 eV.", "As the Fermi level rises through the gap, the defect's charge goes from +1 to 0, then −1. (+1/0) lies 0.54 eV above the valence-band top and 1.51 eV below the conduction-band bottom. (0/−1) lies 0.77 eV above the valence-band top and 1.27 eV below the conduction-band bottom.", "Counting from the valence-band top, the study from r²SCAN's energies, in the same gap, has (+1/0) at 0.54 eV; (0/−1) at 0.82 eV. Not all of that study's levels are settled.", "At a charge of −1, it has 3 P at 2.29 to 2.31 Å, where P had 3 P at 2.21 to 2.24 Å, and lies 0.3 Å off the site. At a charge of 0, with one unpaired electron, it has 3 P at 2.29 Å, where P had 3 P at 2.21 to 2.24 Å, and lies 0.5 Å off the site. At a charge of +1, it has 3 P at 2.27 to 2.31 Å, where P had 3 P at 2.21 to 2.24 Å, and lies 0.6 Å off the site.", "The charge 0 is stable by only 0.11 eV, which is within this method's error, so it may not be stable at all.", "The remaining notes are on the crystal's structure and ground state.", "The crystal's relaxation moved far from the starting structure.", "Its volume ends 6% larger than in the measured structure from which it began, which is beyond the usual error.", "Spin–orbit coupling narrows the gap in r²SCAN little, if at all. In our tests on such compounds of Pb, Bi or Po, that gap was typically 20 to 30% narrower than HSE06's, which may itself be too wide."], "on_the_method": {"known_error": "Only two deep acceptors' levels were checked, which were 0.06 and 0.13 eV deeper than measured."}}, "run_times": {"this_property": ["Our DFT code, r²SCAN single point (64 atoms, 8 k-points): 16 s on 16 vCPUs (AMD EPYC).", "Our DFT code, HSE06 single point with band energies (64 atoms, 4 k-points, bands at 2 k-points): 8.0 min on 32 vCPUs (AMD EPYC).", "Our DFT code, r²SCAN single point with band energies (64 atoms, 3×3×3 k-mesh, bands at 4 k-points): 22 s on 16 vCPUs (AMD EPYC).", "Our DFT code, r²SCAN DFPT Γ-point phonons, permittivity and Born charges with their ground state (64 atoms, 18 k-points, further k-points of its own for the field's response): 14 min on 16 vCPUs (AMD EPYC).", "pydefect, finite-size charge corrections, 11 runs: 2 to 4 s each on 4 vCPUs (AMD EPYC), summing to 30 s.", "Its runs, timed or not, include those on the perfect crystal, and the semilocal search for the defect's structures."]}}